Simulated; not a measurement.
{"formula": "SrTe", "space_group": "Pm-3m", "property": "orbital make-up of the electronic states", "method": {"name": "r²SCAN+rVV10, with Löwdin's projections of the states", "program": "our DFT code", "known_error": "In our tests on 61 crystals, our DFT code and VASP agreed within 0.05 eV on a centre and 1 point on a share nine times in ten, but another choice of orbitals often changes a share by 10 to 60% of itself, and typically moves a centre by 0.1 eV, or by 0.3 for an early metal's d and 0.7 for a metal's p."}, "notes": ["Our DFT code projects the states on free atoms' orbitals, made orthogonal by Löwdin's method, and our own script averages over energy, so counts and shares are approximate.", "A shell's centre is the mean energy of the middle 80% of its filled states, over all its element's atoms, and its marks are the means around their 10% and 90% points. Its count includes its share of the bonds, so a formally empty shell has one too.", "Energies are from the valence-band top, and states are counted down to −17 eV. A shell may have gaps between its marks, so its centre is a mean and needn't be a level. Weight in a distant band can pull a mark far out, and the centre too.", "The shares of the highest filled and the lowest empty state are means over any states that are degenerate with them. Those within 0.3 eV can differ, since a flatter band nearby can outweigh that state.", "The rest of the states lies in shells that aren't named, such as most elements' outer s, or in no orbital, as between the atoms. Most metals' empty p shells aren't projected on, so their neighbours' counts and shares take in part of that weight.", "The empty d shell of Sr is projected on for the shares, and not for the counts.", "The d shell of Sr is wide enough to take in part of the neighbours' states, so its weight in the filled states can be too high.", "These states are calculated without spin–orbit coupling, which would split Te 5p.", "The remaining notes are on the crystal's structure and ground state.", "A real form can lie above another if it is made at high pressure or temperature. DFT can also misrank two forms, as r²SCAN puts rutile above anatase, and hcp Co above bcc.", "Without spin–orbit coupling, a narrow gap in r²SCAN+rVV10 of a compound of Sb, Te, Hg or Tl can be too wide as well as too narrow."], "values": {"filled_shells": {"Te 5s": {"electrons_per_atom": 1.9, "centre_eV": -10.65, "lower_mark_eV": -11.0, "upper_mark_eV": -9.8}, "Te 5p": {"electrons_per_atom": 5.4, "centre_eV": -2.26, "lower_mark_eV": -3.5, "upper_mark_eV": -0.9}}, "shares_within_0.3_eV_of_the_valence_band_top_percent": {"Te 5p": 93, "Sr 4d": 6, "Te 5s": 1, "the rest": 1}, "shares_within_0.3_eV_of_the_conduction_band_bottom_percent": {"Sr 4d": 68, "Te 5p": 2, "the rest": 30}, "shares_of_the_highest_filled_state_percent": {"Te 5p": 99, "the rest": 1}, "shares_of_the_lowest_empty_state_percent": {"Sr 4d": 68, "the rest": 32}}, "structure": {"cell": {"a": 4.052}, "sites": [["Sr", "1a", 0, 0, 0], ["Te", "1b", 0.5, 0.5, 0.5]], "relaxed_in": "r²SCAN+rVV10", "starting_structure": "a calculated one from the Materials Project"}, "ground_state": {"method": "r²SCAN+rVV10", "program": "our DFT code", "energy_above_hull_meV_per_atom": 250, "magnetic_order": "none"}, "notes_on_the_results": {"notes": ["The remaining notes are on the crystal's structure and ground state.", "The crystal lies 250 meV per atom above another structure of this formula, one from the Materials Project in space group Fm-3m."]}, "run_times": {"this_property": ["Our DFT code, r²SCAN+rVV10 single point with density of states, 2 runs (2 atoms, 6×6×6 k-mesh, 14×14×14 k-mesh for the density of states): 5 to 6 s each on 4 vCPUs (AMD EPYC).", "Of these, the runs added for the analysis of the shells (methods run: r²SCAN+rVV10) used 20 vCPU-seconds.", "Of these, the runs added for the analysis of the band edges (methods run: r²SCAN+rVV10) used 24 vCPU-seconds.", "A calculation may also rest on runs that weren't added for it."]}}